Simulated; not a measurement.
{"formula": "RhIn6Sb2", "space_group": "P-62m", "property": "orbital make-up of the electronic states", "method": {"name": "r²SCAN+rVV10, with Löwdin's projections of the states", "program": "our DFT code", "known_error": "In our tests on 61 crystals, our DFT code and VASP agreed within 0.05 eV on a centre and 1 point on a share nine times in ten, but another choice of orbitals often changes a share by 10 to 60% of itself, and typically moves a centre by 0.1 eV, or by 0.3 for an early metal's d and 0.7 for a metal's p."}, "notes": ["Our DFT code projects the states on free atoms' orbitals, made orthogonal by Löwdin's method, and our own script averages over energy, so counts and shares are approximate.", "A shell's centre is the mean energy of the middle 80% of its filled states, over all its element's atoms, and its marks are the means around their 10% and 90% points. Its count includes its share of the bonds, so a formally empty shell has one too.", "Energies are from the Fermi level, and states are counted down to −12 eV, or −17 for In 5s, In 5p, Sb 5s and Sb 5p. A shell may have gaps between its marks, so its centre is a mean and needn't be a level. Weight in a distant band can pull a mark far out, and the centre too.", "Densities of states are of both spins, and are converged to about 5%, except beside narrow peaks and in dips. Those at the Fermi level are averaged over about 0.1 eV, so beside a steep edge they take in its tail.", "The rest of the states lies in shells that aren't named, such as most elements' outer s, or in no orbital, as between the atoms. Most metals' empty p shells aren't projected on, so their neighbours' counts and shares take in part of that weight.", "These states are calculated without spin–orbit coupling, which would split In 5p and Sb 5p."], "structure": {"cell": {"a": 7.744, "c": 4.225}, "sites": [["Rh", "1a", 0, 0, 0], ["In", "3f", 0.3658, 0, 0], ["In", "3g", 0.7631, 0, 0.5], ["Sb", "2d", "1/3", "2/3", 0.5]], "relaxed_in": "r²SCAN+rVV10", "starting_structure": "a calculated one from the Alexandria database"}, "values": {"filled_shells": {"Rh 4d": {"electrons_per_atom": 8.5, "centre_eV": -2.52, "lower_mark_eV": -4.2, "upper_mark_eV": -1.2}, "In 5s": {"electrons_per_atom": 1.3, "centre_eV": -4.92, "lower_mark_eV": -8.8, "upper_mark_eV": -0.9}, "In 5p": {"electrons_per_atom": 1.7, "centre_eV": -4.04, "lower_mark_eV": null, "upper_mark_eV": -0.8}, "Sb 5s": {"electrons_per_atom": 1.6, "centre_eV": -9.12, "lower_mark_eV": -11.0, "upper_mark_eV": -3.6}, "Sb 5p": {"electrons_per_atom": 3.3, "centre_eV": -3.13, "lower_mark_eV": -6.6, "upper_mark_eV": -0.9}}, "states_at_the_fermi_level_per_eV_per_atom": 0.35, "mean_states_per_eV_per_atom_in_ranges_from_the_fermi_level": {"−1.5 to 0 eV": 0.44, "−0.3 to 0 eV": 0.45, "0 to 0.3 eV": 0.36, "0 to 1.5 eV": 0.42}, "shares_at_the_fermi_level_percent": {"In 5p": 35, "In 5s": 26, "Sb 5p": 17, "Rh 4d": 13, "Sb 5s": 5, "the rest": 3}, "states_at_the_fermi_level_per_eV_per_atom_of_its_element": {"Rh 4d": 0.42, "In 5s": 0.14, "In 5p": 0.18, "Sb 5s": 0.07, "Sb 5p": 0.27}}, "ground_state": {"method": "r²SCAN+rVV10", "program": "our DFT code", "energy_above_hull_meV_per_atom": 121, "magnetic_order": "none"}, "notes_on_the_results": {"notes": ["Part of In 5p lies far down, among the s bands, which pull its lower mark down to −9.6 eV, so that isn't given as a value.", "Within 1.5 eV of the Fermi level the density of states, per eV and atom and averaged over about 0.1 eV, is highest (0.56) at −1.40 eV. Within 1.5 eV of the Fermi level it is lowest (0.33) at +0.05 eV."]}, "run_times": {"this_property": ["Our DFT code, r²SCAN+rVV10 single point with density of states (9 atoms, 324 k-points, 1,600-point k-mesh for the density of states): 18 s on 16 vCPUs (AMD EPYC)."]}}